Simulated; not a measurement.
{"formula": "Ta4Pd3Te16", "space_group": "C2/m", "property": "band gap", "method": {"name": "HSE06, without phonons or spin–orbit coupling, but for the values that name the coupling", "program": "dft", "known_error": "In our tests HSE06 closed several narrow gaps, of up to 0.3 eV, and an optical one of 0.75 eV. A zero can also be false where the real crystal has a lower symmetry."}, "notes": ["The calculation keeps the crystal's symmetry, so it could miss a gap that needs orbitals or charges to order, or atoms to pair."], "values": {"band_gap_eV": 0.0, "band_gap_with_spin_orbit_eV": 0.0}, "measured": ["Measured: band gap 0 eV (a metal, no gap).", "Measured: band gap 0 eV (metallic, no gap)."], "structure": {"cell": {"a": 21.53, "b": 3.769, "c": 17.814, "beta": 119.92}, "sites": [["Pd", "2a", 0, 0, 0], ["Pd", "4i", 0.1698, 0, 0.6938], ["Ta", "4i", 0.2918, 0, 0.4173], ["Ta", "4i", 0.4172, 0, 0.1496], ["Te", "4i", 0.0193, 0, 0.2657], ["Te", "4i", 0.0998, 0, 0.5167], ["Te", "4i", 0.1228, 0, 0.9858], ["Te", "4i", 0.1881, 0, 0.8678], ["Te", "4i", 0.2249, 0, 0.2457], ["Te", "4i", 0.3097, 0, 0.5912], ["Te", "4i", 0.4255, 0, 0.3174], ["Te", "4i", 0.4584, 0, 0.8774]], "relaxed_in": "r²SCAN+rVV10", "starting_structure": "a measured one from the Crystallography Open Database"}, "ground_state": {"method": "r²SCAN+rVV10", "program": "dft", "energy_above_hull_meV_per_atom": 0, "band_gap_eV": 0.0, "band_gap_with_spin_orbit_eV": 0.0, "magnetic_order": "none"}, "notes_on_the_results": {"notes": ["When HSE06 is made self-consistent with spin–orbit coupling, there is still no gap."]}, "run_times": {"this_property": ["HSE06 single point with band energies (23 atoms, 24 k-points, bands at 9 k-points): 7.1 min on 32 vCPUs (AMD EPYC).", "HSE06 single point (23 atoms, 24 k-points): 5.5 min on 32 vCPUs (Intel Xeon).", "r²SCAN+SOC single point with band energies (23 atoms, 54 k-points, with a search for the band edges over many further k-points): 2.0 min on 16 vCPUs (AMD EPYC).", "HSE06+SOC single point with band energies (23 atoms, 24 k-points, bands at 5 k-points): 21 min on 16 vCPUs (Intel Xeon).", "r²SCAN single point (23 atoms, 24 k-points): 32 s on 4 vCPUs (AMD EPYC).", "r²SCAN single point (23 atoms, 180 k-points): 41 s on 16 vCPUs (AMD EPYC).", "r²SCAN single point with band energies (23 atoms, 90 k-points, bands at 131 k-points): 59 s on 16 vCPUs (AMD EPYC).", "Together these used 13 vCPU-hours."]}}